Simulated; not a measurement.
{"series": "Selective deposition: each precursor, with no inhibitor, on two surfaces. The first is bare Mo(110), and the second is β-Si₃N₄(0001) with 6.0 Cl and 6.0 NH per nm²", "what_changes": "the precursor", "about": "These values are gathered from the members' own records, and the series may have further members that aren't given here. A pair of members is compared in the methods that have both. The methods disagree on it if two put it in opposite orders, each by more than any stated margin, and it's otherwise too close to tell if one is within that margin. Signs are counted likewise. A percentage is null where the mean size is within the margin. Agreement between methods doesn't show that they're right.", "quantities": [{"quantity": "the precursor's binding energy on the first clean surface less that on the second, in eV, which is negative where the first binds it more strongly", "methods_and_checks": ["Plane-wave PAW DFT, on periodic slabs. Learned potentials quenched any glass and proposed the poses and paths, and r²SCAN+rVV10 refined the lowest, so it gives the structures, bond lengths and charges. The other functionals' energies are single points on those structures, with hybrids only where the slab has a gap. A lower pose or path may exist, and only a few sorts of first reaction were searched. This method's transition states missed our check against measurements: r²SCAN+rVV10 put 18 of 19, mostly of small molecules on silicon and metals, lower against the gas than experiments do, and was off by 0.38 eV on average (76% of their mean size, or 3.7 decades in a rate at 250 °C), and rev-vdW-DF2 by 0.30 eV (59%). A second check judged r²SCAN+rVV10's mean errors by pass marks that we fixed beforehand. Its measurements are mostly of small molecules, and its desorptions mostly of weakly bound ones, near 200 K. The 55 free-energy barriers to desorption from metals were 22% off, mostly too high, which passes, but is no better than guessing one value for all (rev-vdW-DF2 was 30% off, mostly too low, and misses). Without Au and Ag r²SCAN+rVV10's error is 32%, which would miss. The 31 on bare oxides and graphite were 18% off, which passes (rev-vdW-DF2 was 29% off, and misses). The 20 prefactors of desorption were 1.5 decades off, mostly too high, which only just passes, but is no better than guessing one value for all. The 16 free-energy barriers to a first reaction on metals were 26% off, mostly too low, which misses (rev-vdW-DF2 was 26% off, mostly too low, and misses). The 14 free-energy barriers to a layer's decomposition on metals were 51% off, mostly too high, which misses, and is no better than guessing one value for all (rev-vdW-DF2 was 50% off, and misses). The worst was four times too high, in a perfect layer that left its fragments no free site, and 3 more layers gave no value. The 10 chances that a precursor reacts at a collision were 4.2 decades off, too high in 8, which misses, and is no better than guessing one value for all (rev-vdW-DF2 was 4.0 decades off, too high in 8, and misses). About half of those references are our estimates from the dose that saturates a face, whereas the calculation is for its best site. The 12 chances that H₂ or CH₄ reacts at a collision with a metal were 1.6 decades off, too high in 12, which passes (rev-vdW-DF2 was 1.0 decades off, too high in 10, and passes). The 43 full layers' densities were 27% off, which misses. On metals the outcome was right for 42 of 43 molecules that react on heating, and 18 of 27 that leave whole, which misses. Another 5 of its slowest cases hadn't ended. No rate was checked for a precursor of Mo, Ru or Hf, on a native oxide, or for any precursor on a layer. These are calculated steps on ideal slabs, and no forecast of whether or where a film grows, even where the methods agree. A rule that we built on such steps called 22 of 50 published cases of selective deposition rightly (44%), where always saying “no selectivity” gets 25."], "members": [{"member": "Mo(CO)₆ [hexacarbonylmolybdenum]", "note": "Its binding on Mo(110) has these doubts. The bound molecule has a bond far longer than in the gas (Mo–C, by 22%), so it's only loosely called whole.", "r²SCAN+rVV10": -4.96, "rev-vdW-DF2": -4.45, "optB88-vdW": -4.03}, {"member": "MoCl₅ [molybdenum pentachloride]", "note": "Its binding on Mo(110) has these doubts. The search for poses also met a reacted state (MoCl₅ → MoCl₃* + Cl* + Cl*) at about -7.7 eV in r²SCAN+rVV10, below the bound molecule and every product on the surface that is given. No path to it is given, so the molecule may be held more firmly than these values and rates suggest. Its binding on chlorinated Si₃N₄ has these doubts. D3's coefficients for Mo switch near these structures, by a step of about 0.11 eV for each such atom, so HSE06-D3(BJ)'s values are less sure.", "r²SCAN+rVV10": -6.4, "rev-vdW-DF2": -5.97, "optB88-vdW": -5.74}, {"member": "MoF₆ [molybdenum hexafluoride]", "r²SCAN+rVV10": -3.14, "rev-vdW-DF2": -2.4, "optB88-vdW": -2.49}], "agreement": {"margin": 0.05, "all methods": {"on_each_member's_sign": {"agree": 3, "disagree": 0}, "on_each_pair's_order": {"agree": 3, "disagree": 0}}, "rev-vdW-DF2 against r²SCAN+rVV10": {"on_each_member's_sign": {"agree": 3, "disagree": 0}, "on_each_pair's_order": {"agree": 3, "disagree": 0}, "mean_difference": 0.56, "mean_absolute_difference_as_percent_of_the_mean_size": 11.6, "mean_absolute_difference_in_changes_between_members_as_percent_of_their_mean_size": 9.5}, "optB88-vdW against r²SCAN+rVV10": {"on_each_member's_sign": {"agree": 3, "disagree": 0}, "on_each_pair's_order": {"agree": 3, "disagree": 0}, "mean_difference": 0.747, "mean_absolute_difference_as_percent_of_the_mean_size": 15.4, "mean_absolute_difference_in_changes_between_members_as_percent_of_their_mean_size": 8.6}}}]}